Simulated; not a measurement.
{"formula": "Zr2GaC", "space_group": "R-3m", "property": "surface energy and work function", "of": {"face": "(1 0 -1 4)", "termination": "Zr, with GaC at 0.23 Å beneath it as cut"}, "method": {"name": "r²SCAN on a slab", "program": "dft", "known_error": "In our r²SCAN tests, work functions were 0.2 eV too low on average and up to 0.7 (37 faces of 16 crystals), and five elements' mean surface energies within 21% of measurement; compounds' are untested."}, "notes": ["The surface stress is rough: in our test on one face of a metal, it went from 0.8 to 1.9 N/m with the mesh and the thickness.", "The cut breaks 22.5 Zr–Zr (3.19 to 3.33 Å), 7.5 Ga–Ga (3.33 Å), 7.5 Zr–C (2.31 Å) and 7.5 Zr–Ga (2.95 Å) bonds per nm², for the two new faces together.", "The slab is bare and stoichiometric. A learned potential (PET-OMat) chose its cut and starting positions, from which r²SCAN relaxed it. A reconstruction may have been missed, and no other thickness was tried."], "caution": "The crystal's structure or ground state is in some doubt; see the notes after the results.", "values": {"surface_energy_J_per_m2": 1.59, "work_function_eV": 3.51, "tensile_surface_stress_averaged_over_directions_N_per_m": 2.0, "outer_atoms_move_out_from_slab_middle_A": {"Zr": 0.01}}, "structure": {"cell": {"a": 3.332, "c": 21.037}, "sites": [["Zr", "6c", 0, 0, 0.2271], ["Ga", "3a", 0, 0, 0], ["C", "3b", 0, 0, 0.5]], "relaxed_in": "r²SCAN", "starting_structure": "a calculated one from the Alexandria database", "slab": {"atoms": 24, "thickness_A": 15.2, "surface_cell": {"a": 3.33, "b": 8.0, "gamma": 90.0}}}, "ground_state": {"method": "r²SCAN", "program": "dft", "energy_above_hull_meV_per_atom": 49, "magnetic_order": "none"}, "notes_on_the_results": {"notes": ["The remaining notes are on the crystal's structure and ground state.", "Another structure of this formula, one built by analogy in space group P6_3/mmc, lies 11 meV per atom below the crystal."]}, "run_times": {"this_property": ["The learned potential PET-OMat, first guess at the structure, which DFT may not use (4 atoms): 8 s on 4 vCPUs (Intel Xeon).", "The learned potential PET-OMat, screening and relaxations of candidate slabs, 3 runs (at most 112 atoms): from 42 s (1 face) to 2.8 min (13 faces) on 16 vCPUs (AMD EPYC), summing to 4.5 min.", "r²SCAN relaxation in a fixed cell, 3 runs (cell with vacuum): from 31 s (24 atoms, 55 k-points, 5 steps) to 69 s (48 atoms, 33 k-points, 7 steps) on 16 vCPUs (AMD EPYC), summing to 2.8 min.", "r²SCAN relaxation in a fixed cell (8 atoms, 121 k-points, cell with vacuum, 4 steps): 14 s on 4 vCPUs (AMD EPYC).", "r²SCAN single point, 4 runs: from 14 s (24 atoms, 119 k-points, cell with vacuum) to 79 s (48 atoms, 68 k-points, cell with vacuum) on 16 vCPUs (AMD EPYC), summing to 3.2 min.", "r²SCAN single point, 4 runs: from 19 s (8 atoms, 289 k-points, cell with vacuum) to 55 s (4 atoms, 3,128 k-points) on 4 vCPUs (AMD EPYC), summing to 2.6 min.", "Together these used 3.0 vCPU-hours.", "These runs were for 4 cuts of its faces together."]}}